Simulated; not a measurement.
{"series": "CH3C(O)2CHC(CH2)O*, on the clean faces of conductors", "what_changes": "the face", "about": "These values are gathered from the members' own records, and the series may have further members that aren't given here. A pair of members is compared in the methods that have both. The methods disagree on it if two put it in opposite orders, each by more than any stated margin, and it's otherwise too close to tell if one is within that margin. Signs are counted likewise. A percentage is null where the mean size is within the margin. Agreement between methods doesn't show that they're right.", "quantities": [{"quantity": "the energy of 5 CH4(g) + 3 H2O(g) → CH3C(O)2CHC(CH2)O* + 10 H2(g), in eV", "methods_and_checks": ["Plane-wave PAW DFT. rev-vdW-DF2 made the structures and vibrations, from starts that learned potentials proposed, and r²SCAN+rVV10, optB88-vdW and RPBE are single points on those structures. optB88-vdW is close kin to rev-vdW-DF2, so their agreement shows little, and RPBE has no dispersion, so it binds large fragments too weakly. A star marks what is adsorbed. Each fragment is alone in its cell on a clean face, where a film that grows is crowded and rough. Energies are electronic, with no zero-point energy unless they say so. Against 9 binding energies of H, O and small molecules on Ru, Rh and Ir, derived from measurements, the mean absolute error was 0.33 eV (29% of the mean size) in rev-vdW-DF2, 0.49 (43%) in r²SCAN+rVV10, 0.33 (29%) in optB88-vdW and 0.29 (25%) in RPBE. In rev-vdW-DF2, all of them were too strong. RPBE's error is mostly that of NH₃ and two alkanes, which it binds too weakly or not at all. In rev-vdW-DF2, 7 differences between them of over 0.2 eV (0.61 on average) were 25% off, and 100% had the right sign. So rev-vdW-DF2 missed our pass mark (0.2 eV and 25%, with differences under 50% off and 85% right in sign). Trends between faces are barely tested. No measured case had a halogen, a precursor or a large ligand, or was on Mo or a compound."], "members": [{"member": "Ir(100)", "rev-vdW-DF2": 4.17, "r²SCAN+rVV10": 4.42, "optB88-vdW": 4.07, "RPBE": 7.18}, {"member": "Mo(110)", "rev-vdW-DF2": 1.9, "r²SCAN+rVV10": 2.21, "optB88-vdW": 1.77, "RPBE": 4.98}, {"member": "Mo(111)", "rev-vdW-DF2": 1.89, "r²SCAN+rVV10": 2.24, "optB88-vdW": 1.67, "RPBE": 4.68}, {"member": "Rh(100)", "rev-vdW-DF2": 4.51, "r²SCAN+rVV10": 4.76, "optB88-vdW": 4.35, "RPBE": 7.52}, {"member": "Rh(211)", "rev-vdW-DF2": 4.6, "r²SCAN+rVV10": 4.78, "optB88-vdW": 4.48, "RPBE": 7.92}, {"member": "Ru(10-11)", "rev-vdW-DF2": 3.44, "r²SCAN+rVV10": 3.78, "optB88-vdW": 3.3, "RPBE": 6.41}, {"member": "Ru(10-15)", "rev-vdW-DF2": 2.98, "r²SCAN+rVV10": 3.21, "optB88-vdW": 2.89, "RPBE": 6.29}], "agreement": {"margin": 0.05, "all methods but RPBE": {"on_each_member's_sign": {"agree": 7, "disagree": 0}, "on_each_pair's_order": {"agree": 19, "disagree": 0, "too_close_to_tell": 2}}, "all methods": {"on_each_member's_sign": {"agree": 7, "disagree": 0}, "on_each_pair's_order": {"agree": 19, "disagree": 0, "too_close_to_tell": 2}}, "r²SCAN+rVV10 against rev-vdW-DF2": {"on_each_member's_sign": {"agree": 7, "disagree": 0}, "on_each_pair's_order": {"agree": 19, "disagree": 0, "too_close_to_tell": 2}, "mean_difference": 0.273, "mean_absolute_difference_as_percent_of_the_mean_size": 8.1, "mean_absolute_difference_in_changes_between_members_as_percent_of_their_mean_size": 5.4}, "optB88-vdW against rev-vdW-DF2": {"on_each_member's_sign": {"agree": 7, "disagree": 0}, "on_each_pair's_order": {"agree": 20, "disagree": 0, "too_close_to_tell": 1}, "mean_difference": -0.137, "mean_absolute_difference_as_percent_of_the_mean_size": 4.1, "mean_absolute_difference_in_changes_between_members_as_percent_of_their_mean_size": 3.6}, "RPBE against rev-vdW-DF2": {"on_each_member's_sign": {"agree": 7, "disagree": 0}, "on_each_pair's_order": {"agree": 20, "disagree": 0, "too_close_to_tell": 1}, "mean_difference": 3.07, "mean_absolute_difference_as_percent_of_the_mean_size": 91.5, "mean_absolute_difference_in_changes_between_members_as_percent_of_their_mean_size": 16.1}}}]}